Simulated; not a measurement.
{"formula": "Ac2CuOsO8", "space_group": "P-1", "property": "effective masses", "method": {"name": "r²SCAN without spin–orbit coupling or phonons, as the bare bands' conductivity masses, averaged over each edge's carriers at 300 K", "program": "The DFT code and BoltzTraP2 26.3.1", "known_error": "We have no test on magnets, whose masses depend strongly on the functional."}, "notes": ["A carrier's mass is the harmonic mean over directions.", "The distance to the next band is the least at one k-point, among the states within 0.1 eV of the edge.", "Spin–orbit coupling on its heavy atoms can change the masses markedly.", "The moments are held in their order, which a real crystal may have lost at 300 K. Another order, even of nearly the same energy, can halve or double a heavy mass.", "The remaining notes are on the crystal's structure and ground state.", "r²SCAN can choose the wrong magnetic order, or give one to a crystal that really has none."], "caution": "Some of these results are doubtful; see the notes after them.", "structure": {"cell": {"a": 4.41, "b": 5.412, "c": 7.083, "alpha": 83.36, "beta": 86.67, "gamma": 83.31}, "sites": [["Cu", "1a", 0, 0, 0], ["Ac", "2i", 0.3003, 0.4776, 0.7619], ["Os", "1b", 0, 0, 0.5], ["O", "2i", 0.1801, 0.0116, 0.7399], ["O", "2i", 0.2061, 0.257, 0.3829], ["O", "2i", 0.2037, 0.6806, 0.058], ["O", "2i", 0.3037, 0.7615, 0.4396]], "relaxed_in": "r²SCAN", "starting_structure": "a calculated one from the Alexandria database"}, "values": {"electron_mass_mₑ": 1.4, "electron_masses_by_direction_mₑ": {"at 5° from c": 0.55, "at 5° from the normal to the bc plane": 3.9, "at 7° from the normal to the ac plane": 19}, "electron_density_of_states_mass_mₑ": 5.9, "effective_density_of_conduction_states_at_300_K_per_cm3": 3.6e+20, "distance_to_the_next_conduction_band_of_its_spin_eV": 0.05, "hole_mass_mₑ": 1.7, "hole_masses_by_direction_mₑ": {"at 15° from the normal to the ab plane": 0.89, "at 18° from [1−10]": 2.8, "at 12° from [110]": 4.0}, "hole_density_of_states_mass_mₑ": 2.2, "effective_density_of_valence_states_at_300_K_per_cm3": 8.4e+19, "distance_to_the_next_valence_band_of_its_spin_eV": 0.68}, "ground_state": {"method": "r²SCAN", "program": "dft", "energy_above_hull_meV_per_atom": 46, "magnetic_order": "antiferromagnetic"}, "notes_on_the_results": {"notes": ["The gap of these bands, 0.22 eV, is well under HSE06's, 0.96, but HSE06 can overstate the gaps of such compounds, so either may be the nearer.", "The real crystal may be a metal, without these band edges.", "The magnetic cell is twice as large as the crystal's primitive cell. That folds the bands, so the next band can be the same one, brought from another wavevector.", "The remaining notes are on the crystal's structure and ground state.", "Without a U, the gap in r²SCAN of a compound with moments on an open d shell can be several times too narrow."]}, "run_times": {"this_property": ["r²SCAN single point with band energies, 6 runs (24 atoms, 288 k-points, spin-polarised): from 58 s (bands at 1 k-point) to 5.2 min (bands at 320 k-points) on 16 vCPUs, summing to 17 min.", "BoltzTraP2, band interpolation and Boltzmann transport (24 atoms, 10 bands, 606 irreducible k-points): 9 s on 4 vCPUs (AMD EPYC).", "Together these used 4.6 vCPU-hours."]}}